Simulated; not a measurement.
{"formula": "NbFeAs", "space_group": "Pnma", "property": "surface energy and work function", "of": {"face": "(1 0 1)", "termination": "NbAs, with Nb at 0.43 Å beneath it as cut"}, "method": {"name": "r²SCAN on a slab", "program": "dft", "known_error": "In our r²SCAN tests on four faces of Fe and Ni, work functions were 0.25 to 1.0 eV too low, and Fe's mean surface energy matched measurement; other magnets' are untested."}, "notes": ["The slab was started in the crystal's magnetic order, and no other was tried at the face.", "The surface stress is rough: in our test on one face of a metal, it went from 0.8 to 1.9 N/m with the mesh and the thickness.", "The moments are sizes, for each element's outermost atoms, however deep those lie. Each is within a sphere whose radius is about 0.4 of its atom's shortest bond, so a change in that bond at the face changes the value by that alone.", "The cut breaks 16.9 Nb–As (2.64 to 2.70 Å), 16.9 Nb–Fe (2.89 to 3.15 Å), 16.9 Nb–Nb (3.11 to 3.46 Å) and 5.6 Fe–As (2.47 Å) bonds per nm², for the two new faces together.", "The slab is bare and stoichiometric. A learned potential (PET-OMat) chose its cut and starting positions, from which r²SCAN relaxed it. A reconstruction may have been missed, and no other thickness was tried.", "The remaining notes are on the crystal's structure and ground state.", "r²SCAN puts the magnetic metals Cr, Fe and Co too low in energy beside many of their compounds, so one that has been made can seem unstable, most of all where that element is among its competing phases.", "r²SCAN can give a metal moments that are too large, or that the real one lacks, and can choose the wrong order."], "caution": "The crystal's structure or ground state is in some doubt; see the notes after the results.", "structure": {"cell": {"a": 6.429, "b": 3.578, "c": 7.654}, "sites": [["Nb", "4c", 0.0412, 0.25, 0.1642], ["Fe", "4c", 0.1305, 0.25, 0.556], ["As", "4c", 0.2586, 0.25, 0.8618]], "relaxed_in": "r²SCAN", "starting_structure": "a calculated one from the Open Quantum Materials Database", "slab": {"atoms": 48, "thickness_A": 19.8, "surface_cell": {"a": 3.58, "b": 9.95, "gamma": 90.0}}}, "values": {"surface_energy_J_per_m2": 1.7, "work_function_eV": 4.1, "tensile_surface_stress_averaged_over_directions_N_per_m": 1.2, "outer_atoms_move_out_from_slab_middle_A": {"Nb": -0.44, "As": 0.17}, "moment_within_spheres_of_topmost_atoms_μB": {"Fe": 2.76}, "their_moment_within_spheres_in_the_crystal_μB": {"Fe": 2.46}}, "ground_state": {"method": "r²SCAN", "program": "dft", "energy_above_hull_meV_per_atom": 135, "magnetic_order": "antiferromagnetic"}, "notes_on_the_results": {"notes": ["The remaining notes are on the crystal's structure and ground state.", "Another structure of this formula, one built by analogy with a form of NbFeSb, in space group F-43m, lies 56 meV per atom below the crystal.", "In its magnetic order, a distortion strains the crystal by up to 0.4% and shifts atoms by up to 0.02 Å, which is averaged out in the structure that is given."]}, "run_times": {"this_property": ["The learned potential PET-OMat, first guess at the structure, which DFT may not use (24 atoms): 9 s on 4 vCPUs (AMD EPYC).", "The learned potential PET-OMat, screening and relaxations of candidate slabs, 3 runs (at most 96 atoms): from 2.0 min (1 face) to 4.5 min (9 faces) on 16 vCPUs (AMD EPYC), summing to 9.2 min.", "r²SCAN relaxation in a fixed cell, 3 runs (spin-polarised, cell with vacuum): from 3.0 min (48 atoms, 33 k-points, 6 steps) to 14 min (96 atoms, 18 k-points, 9 steps) on 16 vCPUs (AMD EPYC), summing to 23 min.", "r²SCAN single point, 6 runs (spin-polarised): from 1.7 min (24 atoms, 672 k-points) to 8.8 min (96 atoms, 32 k-points, cell with vacuum) on 16 vCPUs (AMD EPYC), summing to 22 min.", "Together these used 15 vCPU-hours.", "These runs were for 3 cuts of its faces together."]}}